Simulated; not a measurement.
{"formula": "Ti3TaN4", "space_group": "Pm-3m", "property": "a calculation that gave no result", "of": {"calculation": "a core-hole calculation", "settings": {"element": "Ti", "functional": "hse06"}}, "method": {"name": "a core-hole calculation in HSE06, for the crystal as relaxed in r²SCAN", "program": "dft"}, "structure": {"cell": {"a": 4.28}, "sites": [["Ti", "3c", 0, 0.5, 0.5], ["Ta", "1a", 0, 0, 0], ["N", "1b", 0.5, 0.5, 0.5], ["N", "3d", 0.5, 0, 0]], "relaxed_in": "r²SCAN", "starting_structure": "an ordered model of a disordered alloy, made by putting other elements into a structure from the Materials Project or the Crystallography Open Database and relaxing it with the learned potential PET-OMat"}, "ground_state": {"method": "r²SCAN", "program": "dft", "energy_above_hull_meV_per_atom": 64, "magnetic_order": "none"}, "notes_on_the_results": {"notes": ["The DFT code gave no binding energy, since with the hole the supercell's moments or occupations changed by more than it allows for a hole."]}, "run_times": {"this_calculation": ["HSE06 single point (8 atoms, 432 k-points): 41 s on 16 vCPUs (AMD EPYC).", "HSE06 ΔSCF core-level binding energy from a ground state and a spin-polarised core-hole run, with its final state rejected (64 atoms, 54 k-points): 35 min on 32 vCPUs (AMD EPYC).", "Together these used 19 vCPU-hours."]}}